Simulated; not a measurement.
{"formula": "Ac2N2Te", "space_group": "C2/c", "property": "refractive index and optical absorption", "method": {"name": "r²SCAN by independent particles, moved to HSE06's gap, without excitons, local fields, phonons or spin–orbit coupling", "program": "dft", "known_error": "In our tests on 54 crystals with direct gaps over 1.2 eV, it missed the refractive index measured below the gap by 3% on average, while Abbe numbers were about a quarter too high, and absorption near the edge was often only half the measured."}, "notes": ["Local fields, which are strong in a molecule or a molecular ion, would lower the index most along its bonds, and can halve the birefringence. If p, d or f levels of Te form a band edge, spin–orbit coupling mixes them, which can brighten a weak or forbidden transition, though not one that parity forbids, and can shrink the spread between polarisations.", "The onsets share the error of HSE06's gap. In our tests on 150 semiconductors to which it gave 1 to 4 eV, HSE06 missed the measured gap by 0.3 eV on average, and was up to about 1 eV too narrow in ionic ones.", "Coordinates of k are in the reciprocal axes of the conventional cell."], "caution": "Some of these results are doubtful; see the notes after them.", "values": {"refractive_index_at_long_wavelengths": 2.77, "electronic_permittivity": 7.66, "refractive_index_at_589_nm": 3.05, "refractive_index_at_589_nm_by_polarisation": {"nearly perpendicular to the bc plane": 3.0, "along b": 3.02, "at 7° from c": 3.13}, "birefringence_at_long_wavelengths": 0.045, "birefringence_at_589_nm": 0.133, "abbe_number": null, "onset_of_direct_absorption_at_1_per_μm_eV": 1.77, "onset_above_band_gap_eV": 0.44, "onset_of_direct_absorption_at_10_per_μm_eV": 2.83, "direct_absorption_at_589_nm_per_μm": 1.9, "efficiency_of_an_ideal_solar_cell_0.5_μm_thick_by_direct_absorption_percent": 18.1}, "structure": {"cell": {"a": 15.382, "b": 4.5, "c": 7.091, "beta": 100.01}, "sites": [["Ac", "8f", 0.1537, 0.2186, 0.1521], ["N", "8f", 0.2256, 0.369, 0.5294], ["Te", "4e", 0, 0.7216, 0.25]], "relaxed_in": "r²SCAN", "starting_structure": "a calculated one from the Open Quantum Materials Database"}, "ground_state": {"method": "r²SCAN", "program": "dft", "energy_above_hull_meV_per_atom": 42, "magnetic_order": "none"}, "notes_on_the_results": {"notes": ["Every transition is moved up by 0.42 eV, which makes the least direct gap 1.71 eV, as in HSE06. The band gap in HSE06 is 1.33 eV, and without phonons nothing is absorbed between the two.", "The transition across r²SCAN's least direct gap, at the zone-boundary point k = (0.5, 0.5, −0.5), is weak: its Kane energy 2|p|²/m is 0.31 eV, as a mean over polarisations. The first transition at that point whose mean Kane energy is 1 eV or more lies 1.53 eV higher.", "Some polarisation reaches 1 per μm at 1.73 eV, and at 2.00 eV all of them do, a spread of 0.27 eV. The first polarisation lies along b and the last at 8° from a, 90° apart.", "Up to 9 eV, the mean ε₂, smoothed by 0.1 eV, has peaks of 9.7 at 3.8 eV and 8.6 at 5.1 eV.", "Light of 589 nm lies above the direct gap, so the index there is the real part of a complex one, which we haven't tested and which can change fast with the wavelength. The mean index rises by 0.2489 from 656 to 486 nm, for an Abbe number of 8.3, which doesn't count, since the crystal absorbs at or near those wavelengths.", "Sunlight (AM1.5G) offers 35.2 mA/cm² above the band gap of 1.33 eV, of which a film 500 nm thick on a mirror, with no reflection at its front, absorbs 19.2 by direct transitions. With only the radiative loss of a perfect absorber with that gap, a film's efficiency would be 18.1%. With so indirect a gap a real film also absorbs with a phonon's help, as silicon does, and could be far more efficient.", "The remaining notes are on the crystal's structure and ground state.", "Without spin–orbit coupling, a narrow gap in r²SCAN of a compound of Sb, Te, Hg or Tl can be too wide as well as too narrow."]}, "run_times": {"this_property": ["HSE06 single point with band energies (10 atoms, 72 k-points, bands at 4 k-points): 41 s on 32 vCPUs (Intel Xeon).", "r²SCAN single point with independent-particle optics, 2 runs (10 atoms, 144 k-points): 50 s (1 k-point for the optics, 64 empty bands) and 60 min (93 empty bands, k·p interpolation between the k-points) on 4 vCPUs (Intel Xeon).", "Together these used 4.4 vCPU-hours."]}}